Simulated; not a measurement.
{"material": "amorphous In₇₁Ga₁₉Si₁₀ oxide", "nominal_atomic_percent": {"Ga": 7.45, "In": 27.84, "O": 60.78, "Si": 3.92}, "how_its_cells_were_made": "The learned potential PET-MAD-S 1.6 cooled 6 melts of about 100 atoms (starting temperature 3000 to 3600 K) at 65 to 80 K/ps, with its pressure corrected to DFT's, to 45% of their starting temperature, and then to 300 K in a few ps. VASP, in r²SCAN+rVV10 without spin, then relaxed each glass's atoms and volume at 0 K. Springs kept the hot anions from pairing. So fast a quench leaves more disorder than a real glass has, and the composition may really crystallise or unmix.", "cell": "Number 2 of 6. One cell's values scatter about the glass's.", "atoms_in_the_cell": {"Ga": 8, "In": 28, "O": 62, "Si": 4}, "structure": {"method": "A learned potential's quench, last relaxed in r²SCAN+rVV10 by our DFT code.", "cubic_cell_side_angstrom": 10.851, "positions_angstrom": {"Ga": [[7.7, 6.95, 0.76], [7.7, 3.38, 3.6], [4.53, 2.38, 10.15], [7.07, 6.85, 4.32], [1.22, 9.86, 7.97], [3.31, 0.29, 5.07], [8.83, 7.1, 8.49], [5.56, 8.34, 6.26]], "In": [[4.29, 10.75, 8.27], [10.61, 3.8, 1.57], [8.96, 8.97, 2.41], [2.18, 8.08, 5.11], [9.73, 1.21, 3.23], [10.74, 7.5, 10.64], [8.35, 4.79, 6.43], [4.96, 8.52, 2.65], [9.76, 9.09, 5.63], [7.74, 10.23, 7.96], [4.94, 1.86, 2.32], [0.8, 5.79, 7.23], [4.0, 5.6, 5.57], [5.0, 2.65, 5.44], [6.76, 0.0, 4.34], [5.89, 5.51, 9.12], [2.55, 5.11, 10.07], [10.13, 6.23, 3.83], [1.25, 9.7, 2.46], [1.73, 1.75, 0.29], [7.47, 3.59, 0.44], [10.08, 10.7, 10.12], [1.97, 2.22, 7.45], [1.72, 3.05, 4.19], [9.71, 1.65, 6.51], [6.63, 10.6, 0.69], [10.39, 3.77, 9.36], [2.3, 6.39, 2.37]], "O": [[10.01, 6.08, 5.91], [3.41, 1.79, 3.91], [8.09, 0.04, 2.56], [2.76, 9.49, 9.23], [6.02, 6.61, 5.79], [3.58, 2.34, 0.93], [0.79, 8.8, 6.47], [4.73, 10.39, 10.47], [9.66, 3.54, 7.43], [8.74, 2.9, 2.13], [4.32, 5.66, 7.58], [3.67, 7.21, 3.83], [6.58, 3.35, 6.67], [9.02, 2.54, 4.71], [10.52, 1.78, 10.59], [5.38, 10.63, 2.51], [8.71, 8.52, 7.35], [8.02, 10.52, 10.01], [10.46, 10.13, 3.78], [0.12, 0.58, 7.99], [8.0, 1.43, 7.86], [0.7, 2.02, 2.51], [3.47, 8.48, 1.12], [2.94, 1.6, 9.26], [5.43, 1.7, 8.48], [1.97, 6.03, 5.55], [10.5, 9.4, 1.05], [8.44, 10.74, 5.77], [10.38, 6.13, 8.86], [2.16, 10.57, 0.74], [0.8, 1.97, 5.68], [4.78, 7.37, 9.34], [5.06, 0.51, 5.68], [3.16, 3.43, 6.02], [6.14, 1.86, 0.43], [1.47, 6.46, 0.5], [4.38, 4.19, 9.83], [8.65, 7.71, 10.22], [7.55, 5.97, 7.93], [4.82, 4.46, 4.1], [8.66, 7.88, 4.25], [1.4, 4.06, 8.33], [0.79, 4.79, 3.17], [5.87, 9.53, 7.6], [6.39, 2.07, 3.94], [3.75, 8.09, 6.79], [0.09, 9.06, 9.23], [3.89, 5.25, 1.72], [6.06, 6.51, 2.79], [6.97, 8.57, 1.48], [2.68, 0.13, 6.86], [2.22, 6.75, 8.62], [6.25, 3.91, 2.21], [2.71, 9.82, 4.0], [6.09, 8.85, 4.53], [1.24, 3.79, 0.12], [9.28, 6.82, 1.87], [8.0, 5.11, 4.32], [0.88, 7.7, 3.34], [9.33, 4.5, 0.09], [6.68, 5.6, 0.21], [7.11, 3.58, 9.21]], "Si": [[6.8, 2.5, 8.07], [5.21, 5.1, 2.61], [3.74, 7.09, 8.16], [3.31, 9.64, 10.81]]}}, "density": {"method": "The volume that VASP's r²SCAN+rVV10 gave after the learned potential's quench.", "known_error": "It was 4% from the measured density (root mean square) in 45 oxide glasses and dense films.", "g_per_cm3": 6.34}, "thermal_conductivity": {"method": "Calculated by the harmonic theory of Allen and Feldman, in r²SCAN+rVV10 without spin, by our plane-wave PAW DFT code. That relaxed the cell's atoms again at its volume, to 0.003 eV/Å, and found its force constants by perturbation theory, at 500 eV and Γ. They were interpolated to 4×4×4 wavevectors, with the long-ranged forces of the Born charges. A mode's diffusivity sums its couplings to the others by the heat flux, and we gave that sum's delta function a Gaussian's standard deviation of 1 meV, which is four spacings of the lower half of the modes. The modes have Bose–Einstein statistics, and the structure is frozen at every temperature. Anharmonicity, the long free paths of sound waves, any electrons' heat and a film's interfaces are left out.", "known_error": "It usually reads low, and it failed its check on films. For about 55 bulk oxide glasses at room temperature, it gave a median 0.8 of the measured value, and 0.65 to 1.1 for eight in ten. About a quarter of those were measured as diffusivities, which we multiplied by our own heat capacities. For 19 oxide and nitride films the median was 0.8 too, but that range was 0.5 to 1.6, and it predicted the changes between one laboratory's films no better than assuming none. In–Zn and In–Ga–Zn oxides read 0.45 to 0.75, and no oxide of Hf or Zr could be checked. Other temperatures are nearly unchecked, and the cold values can be much lower still, as Si₃N₄'s was at 100 K.", "at_300_k_w_per_m_k": 0.741, "along_x_y_and_z_at_300_k_w_per_m_k": [0.723, 0.72, 0.78], "by_temperature_w_per_m_k": {"100 K": 0.415, "150 K": 0.547, "200 K": 0.637, "250 K": 0.699, "300 K": 0.741, "400 K": 0.792, "500 K": 0.82, "600 K": 0.836}}, "dielectric_response": {"method": "Perturbation theory in r²SCAN+rVV10 by our DFT code, on a shifted 2×2×2 mesh, with the ions' part from the harmonic modes at Γ. One soft mode can dominate that part in a cell.", "known_error": "These weren't themselves checked against measurements. In 356 oxide cells both constants were a median 2% above those of a method in VASP, whose static constant erred by about 25% against measured oxides. That one was 1.6 to 1.8 times too high for five of nine films with much La or Zr, and only 0.4 to 0.6 of the four highest measured constants, those of Nb₂O₅, SrTa₂O₆, LaLuO₃ and a bismuth borate.", "electronic_dielectric_constant": 4.16, "static_dielectric_constant": 14.4, "mean_born_charges_e": {"Ga": 3.0, "In": 3.27, "O": -2.08, "Si": 3.31}}, "run_times": ["r²SCAN+rVV10 relaxation, perturbation theory with a field and Allen–Feldman sums in our DFT code (102 atoms): 687 s on 16 vCPUs (AMD EPYC)."]}